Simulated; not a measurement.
{"formula": "Al4Sb3As", "space_group": "P-43m", "property": "point defect", "of": {"defect": "interstitial As"}, "method": {"name": "HSE06 supercell at one k-point, with the atoms relaxed from where r²SCAN+rVV10 left them after a search in PBEsol, and corrected for its size, with r²SCAN+rVV10's changes of energy in a larger supercell of 96 atoms", "program": "VASP 6.6.1, with our DFT code for the band gap and the permittivities, and pydefect 0.10.1 for the correction", "known_error": "This sort of defect wasn't checked systematically, but donors' levels deeper than 0.1 eV were 0.3 eV from measured ones on average, and anion vacancies' 0.5 eV; those tests had no larger supercell and no relaxation in the hybrid."}, "notes": ["Charges from +3 to −3 were calculated, in a supercell of 48 atoms whose images lie 10.5 Å apart. There, at one mean-value k-point, away from Γ, VASP relaxed 37 defect structures with PBEsol, and then, with r²SCAN+rVV10, the best at each charge that the defect held. A relaxation stops, often at its first step in the second functional, once it is predicted to gain under 4 meV more in the first or 8 meV in the second, and that gain is counted. One that runs out of steps may have up to 50 meV left. The size correction (after Kumagai and Oba) uses a static permittivity of 11.3.", "Each charge's spin was chosen in PBEsol, at a k-point that splits degenerate levels, so a higher one may be the true one. Only its likeliest places were calculated, so a lower one may have been missed. Only the nearest neighbours are listed, so longer bonds may be left out.", "The remaining notes are on the crystal's structure and ground state.", "Without spin–orbit coupling, a narrow gap in r²SCAN+rVV10 of a compound of Sb, Te, Hg or Tl can be too wide as well as too narrow.", "With spin–orbit coupling a gap in r²SCAN+rVV10 is usually too narrow, so it needn't be nearer the real one than the gap without."], "caution": "Some of these results are doubtful; see the notes after them.", "values": {"host_band_gap_eV": 1.44, "stable_charges": [3, 1, -1], "further_charges_may_be_stable": true, "transition_levels": [{"charges": "+3/+1", "above_valence_band_eV": 0.12, "below_conduction_band_eV": 1.32}, {"charges": "+1/-1", "above_valence_band_eV": 0.77, "below_conduction_band_eV": 0.67}]}, "structure": {"cell": {"a": 6.035}, "sites": [["Al", "4e", 0.2402, 0.2402, 0.2402], ["Sb", "3c", 0, 0.5, 0.5], ["As", "1a", 0, 0, 0]], "relaxed_in": "r²SCAN+rVV10", "starting_structure": "an ordered model of a disordered alloy, made by putting other elements into a structure from the Materials Project or the Crystallography Open Database and relaxing it with the learned potential PET-OMat"}, "ground_state": {"method": "r²SCAN+rVV10", "program": "our DFT code", "energy_above_hull_meV_per_atom": 25, "magnetic_order": "none"}, "notes_on_the_results": {"notes": ["VASP then relaxed the perfect cell and eight of the defect's structures in HSE06, on the same lattice but without dispersion forces. The perfect cell's atoms moved by up to 0.01 Å, which gained 0.01 eV, and the defect's structures were given the same moves beforehand. The valence-band top is the perfect cell's highest level, moved by r²SCAN's step from its k-point to the true top. The gap of 1.44 eV is HSE06's by our DFT code on r²SCAN's structure, plus the 0.02 eV by which relaxing widened it at the cell's k-point. These values leave out spin–orbit coupling, which narrows the ground state's gap by 0.18 eV.", "With r²SCAN+rVV10, VASP also relaxed the states that are stable or nearly so in a larger supercell, of 96 atoms whose images lie 14.8 Å apart, and corrected them likewise. That changed their energies by −0.20 eV at +3, −0.11 eV at +2, +0.04 eV at +1, +0.17 eV at 0 and +0.21 eV at −1. HSE06 wasn't run in that cell, and its energies at those charges are given the same changes. A still larger cell might move a level by up to as much again, either way.", "As the Fermi level rises through the gap, the defect's charge goes from +3 to +1, then −1. (+3/+1) lies 0.12 eV above the valence-band top and 1.32 eV below the conduction-band bottom. It takes more than one electron at once (negative U), and there the charge +2 lies 0.13 eV higher. (+1/−1) lies 0.77 eV above the valence-band top and 0.67 eV below the conduction-band bottom. It takes more than one electron at once, but there the charge 0 lies 0.09 eV higher, so near that a negative U isn't shown.", "Counting from the valence-band top, the study from r²SCAN+rVV10's energies, in HSE06's gap of 1.42 eV on r²SCAN's structure, has (+3/+1) at 0.15 eV; (+1/−1) at 0.68 eV.", "At a charge of −1, it has 3 Al at 2.39 to 2.56 Å and 1 As at 2.48 Å, and one As atom has moved 1.3 Å away from it. At a charge of +1, it has 1 Al at 2.34 Å and 2 Sb at 2.61 Å, and one Al atom has moved 0.7 Å away from it. At a charge of +3, it has 4 Al at 2.91 Å and 6 Sb at 2.94 to 3.02 Å.", "The defect's own relaxation in HSE06 gained 0.00 eV at +3, 0.00 eV at +2, 0.02 eV at +1, 0.01 eV at 0, 0.00 eV at −1, 0.01 eV at −2 and 0.01 eV at −3.", "The following capture's numbers are only for information, and aren't settled, since one of its two states isn't counted as stable. At a charge of 0 the defect can capture an electron from the conduction-band bottom, which frees 0.76 eV. The atoms then move, by 1.6 amu^½ Å in mass-weighted distance, and give 0.15 eV to phonons, so the emission peaks at 0.61 eV. Of that relaxation, 0.02 eV is the correction for the cell's size, mostly for the ions' polarisation beyond it. The motion and its forces are only those within the cell. By the forces that set off that motion, the phonons' mean energy is 31 meV, and so the Huang–Rhys factor is 4.8. That makes the band 0.16 eV wide at half its height in the cold, and 0.22 eV at 300 K. The two states' parabolas cross 0.60 eV up, which is the classical barrier to capture without light. Any error in HSE06's gap passes into these energies. This capture is at the level (0/−1), 0.68 eV above the valence-band top and 0.76 eV below the conduction-band bottom. That isn't among the levels above, since the state at a charge of 0 misses being stable by 0.09 eV where it comes nearest. In that state, with one unpaired electron and 61% of the atoms' spin on two As, it has 1 As at 2.40 Å and 3 Al at 2.43 to 2.65 Å, and one As atom has moved 1.3 Å away from it.", "That near the valence-band top, and at so high a charge, (+3/+1) may not lie in the gap at all, given the error of the correction for the cell's size."]}, "run_times": {"this_property": ["Our DFT code, r²SCAN single point, 2 runs (8 atoms): 6 s (54 k-points) and 7 s (256 k-points) on 4 vCPUs (AMD EPYC).", "Our DFT code, r²SCAN single point with band energies, 3 runs (8 atoms): from 5 s (54 k-points, bands at 4 k-points) to 6 s (5×5×5 k-mesh, bands at 4 k-points) on 4 vCPUs (AMD EPYC), summing to 17 s.", "Our DFT code, HSE06 single point with band energies (8 atoms, 5×5×5 k-mesh, bands at 1 k-point): 32 s on 16 vCPUs (AMD EPYC).", "Our DFT code, r²SCAN DFPT Γ-point phonons, permittivity and Born charges with their ground state (8 atoms, 5×5×5 k-mesh, 5×5×5 k-mesh for the density and further k-points of its own for the field's response): 25 s on 16 vCPUs (AMD EPYC).", "pydefect, finite-size charge corrections, 59 runs: 2 to 3 s each on 4 vCPUs, summing to 2.0 min.", "Its runs, timed or not, include those on the perfect crystal, and the semilocal search for the defect's structures."]}}